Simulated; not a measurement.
{"formula": "Gd2Si2O7", "space_group": "P4_12_12", "property": "refractive index and optical absorption", "method": {"name": "r²SCAN by independent particles, moved to HSE06's gap, without excitons, local fields, phonons or spin–orbit coupling", "program": "dft", "known_error": "We have no test on magnets, and in our tests on 54 other crystals with direct gaps over 1.2 eV, it missed the refractive index measured below the gap by 3% on average."}, "notes": ["In a magnet one shift for all transitions is crude, and those within an ion's own shell, which colour many such crystals, are missing. r²SCAN misplaces the f levels of Gd, so the transitions from or to them are unreliable.", "The onsets share the error of HSE06's gap. In our tests on 19 crystals other than halides to which it gave over 6 eV, HSE06 missed the measured gap, mostly an edge of absorption, by 0.65 eV on average, and was usually too narrow.", "The remaining notes are on the crystal's structure and ground state.", "The gap in r²SCAN is typically 20 to 30% too narrow, by our tests.", "r²SCAN can choose the wrong magnetic order, or give one to a crystal that really has none."], "caution": "The crystal's structure or ground state is in some doubt; see the notes after the results.", "structure": {"cell": {"a": 6.729, "c": 12.237}, "sites": [["Gd", "8b", 0.1208, 0.3471, 0.1169], ["Si", "8b", 0.0966, 0.1561, 0.6252], ["O", "4a", 0.8152, 0.8152, 0], ["O", "8b", 0.0211, 0.0661, 0.8784], ["O", "8b", 0.0497, 0.6653, 0.1731], ["O", "8b", 0.1385, 0.2957, 0.3007]], "relaxed_in": "r²SCAN", "starting_structure": "a calculated one from the Open Quantum Materials Database"}, "values": {"refractive_index_at_long_wavelengths": 1.77, "electronic_permittivity": 3.12, "refractive_index_at_589_nm": 1.78, "refractive_index_at_589_nm_by_polarisation": {"across c": 1.79, "along c": 1.77}, "birefringence_at_long_wavelengths": 0.022, "birefringence_at_589_nm": 0.023, "abbe_number": 66, "onset_of_direct_absorption_at_1_per_μm_eV": 6.89, "onset_above_band_gap_eV": 0.25, "onset_of_direct_absorption_at_10_per_μm_eV": 7.06, "direct_absorption_at_589_nm_per_μm": 0, "efficiency_of_an_ideal_solar_cell_0.5_μm_thick_by_direct_absorption_percent": 0.0}, "ground_state": {"method": "r²SCAN", "program": "dft", "energy_above_hull_meV_per_atom": 12, "magnetic_order": "antiferromagnetic", "kind_of_order_is_decided_in_this_method": false}, "notes_on_the_results": {"notes": ["Every transition is moved up by 1.73 eV, which makes the least direct gap 6.74 eV, as in HSE06. The band gap in HSE06 is 6.64 eV, and without phonons nothing is absorbed between the two.", "The transition across r²SCAN's least direct gap, at X, is forbidden or nearly so: its Kane energy 2|p|²/m is under 0.01 eV. The first transition at that point whose mean Kane energy is 1 eV or more lies 2.01 eV higher.", "The polarisations' onsets lie close together: their spread, from where one reaches 1 per μm to where all do, is 0.02 eV.", "Up to 14 eV, the mean ε₂, smoothed by 0.1 eV, has peaks of 0.92 at 7.3 eV and 4.6 at 11.5 eV.", "The remaining notes are on the crystal's structure and ground state.", "The crystal lies 12 meV per atom above another structure of this formula, a measured one (COD 8103805) in space group P-1.", "The magnetic order is undecided, since the lowest states are too close to rank with confidence."]}, "run_times": {"this_property": ["HSE06 single point with band energies (44 atoms, 8 k-points, bands at 3 k-points, spin-polarised): 1.7 min on 16 vCPUs (AMD EPYC).", "r²SCAN single point with independent-particle optics (44 atoms, 64 k-points, 391 bands, k·p interpolation between the k-points, spin-polarised): 3.5 min on 16 vCPUs (AMD EPYC).", "r²SCAN single point with independent-particle optics (44 atoms, 64 k-points, 1 k-point for the optics, 175 empty bands, spin-polarised): 3.5 min on 16 vCPUs (AMD EPYC).", "Together these used 2.3 vCPU-hours."]}}